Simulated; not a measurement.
{"formula": "SrSe", "space_group": "Fm-3m", "property": "the electronic and static permittivities, Born charges and optical vibrations at Γ", "method": {"name": "the dielectric response, starting from the crystal as relaxed in revPBE+D3", "program": "our DFT code", "run_in": "revPBE+D3", "as_run": ["Our DFT code calculated the response to a field and the vibrations at Γ by perturbation theory in revPBE+D3, for the relaxed crystal. The k-mesh may be coarse for the vibrations. It wasn't refined further, since a small error in their forces would change the static permittivity by under 4%."], "by_quantity": ["birefringence: revPBE+D3, of the electrons alone, at long wavelengths; in size", "refractive index: revPBE+D3, of the electrons alone, at long wavelengths"], "in_general": "Perturbation theory gives the electronic permittivity and, except in most magnets, the Born charges. Where it can't take the ground state's functional, another stands in. Harmonic vibrations give the ions' part. Against measurements, r²SCAN's electronic permittivity was typically 5% off (HSE06's 2%), at worst 31% high or 66% low, and the top frequency 3%. Across 120 crystals, r²SCAN's static permittivity was typically 4% off below 20, and 21% above. Our DFT code gives the electrons' response and force constants. A repeat uses VASP. Our own scripts take slopes where runs give only forces or Berry phases, impose symmetry and sum rules, find the modes, and apply Gonze and Lee's formulas."}, "notes": ["Our DFT code calculated the response to a field and the vibrations at Γ by perturbation theory in revPBE+D3, for the relaxed crystal. The k-mesh may be coarse for the vibrations. It wasn't refined further, since a small error in their forces would change the static permittivity by under 4%."], "structure": {"cell": {"a": 6.2}, "sites": [["Sr", "4a", 0, 0, 0], ["Se", "4b", 0.5, 0.5, 0.5]], "relaxed_in": "revPBE+D3", "starting_structure": "a measured one from the Crystallography Open Database"}, "values": {"electronic_permittivity": 5.18, "static_permittivity": 10.9, "refractive_index": 2.277, "birefringence": 0, "lowest_optical_vibration_at_Γ_in_cm⁻¹": 141, "highest_vibration_at_Γ_without_the_longitudinal_shift_in_cm⁻¹": 141, "highest_vibration_at_Γ_with_the_longitudinal_shift_in_cm⁻¹": 205}, "notes_on_the_results": {"notes": ["Electronic permittivity ε∞, with the ions held: 5.18. Well below the gap and above the vibrations, the mean gives a refractive index of 2.277.", "Born charges in e, as means over directions: Sr +2.39, Se −2.39.", "Static permittivity, with the ions free and the cell held: 10.9. The ions' part comes from the vibration at 141 cm⁻¹, whose kinetic energy is 53% Se and 47% Sr.", "Optical vibrations at Γ, without the longitudinal shift, in cm⁻¹: 141* (×3). Those marked * are infrared-active. With the field that a long polar wave brings, the highest frequency in any direction is 205 cm⁻¹."]}, "run_times": {"this_calculation": ["Our DFT code, revPBE+D3 DFPT Γ-point phonons, permittivity and Born charges with their ground state (2 atoms, 6×6×6 k-mesh, 6×6×6 k-mesh for the field's response in a reduced basis): 41 s on 4 vCPUs (Intel Xeon)."]}}